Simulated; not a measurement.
{"formula": "CaHoCuSe2S", "space_group": "Cmcm", "property": "effective masses", "method": {"name": "r²SCAN without spin–orbit coupling or phonons, as the bare bands' conductivity masses, averaged over each edge's carriers at 300 K", "program": "Our DFT code and BoltzTraP2 26.3.1", "known_error": "We have no test with 4f electrons in the core, and in our tests against HSE06 with spin–orbit coupling, r²SCAN's mean masses were 8% off for the electrons of 12 semiconductors and 13% off for the holes of nine, which were mostly too light."}, "notes": ["A carrier's mass is the harmonic mean over directions.", "The distance to the next band is the least at one k-point, among the states within 0.1 eV of the edge.", "Real 4f levels, which are left out, can lie within the gap, and then take the place of a band edge.", "Coordinates of k are in the reciprocal axes of the conventional cell.", "The remaining notes are on the crystal's structure and ground state.", "Ho is calculated as trivalent, with its 4f electrons held in the core, so their moment and levels are left out. Its PAW file is pslibrary's, regenerated with an added f projector that was set by agreement with VASP.", "r²SCAN puts Cu's and Ag's filled d levels too high, so such a compound's gap is typically 0.6 to 1.1 eV too narrow, and can close."], "structure": {"cell": {"a": 3.941, "b": 12.992, "c": 10.235}, "sites": [["Ca", "4c", 0, 0.2578, 0.25], ["Ho", "4a", 0, 0, 0], ["Cu", "4c", 0, 0.5209, 0.25], ["Se", "8f", 0, 0.3552, 0.5706], ["S", "4c", 0, 0.9201, 0.25]], "relaxed_in": "r²SCAN", "starting_structure": "a calculated one from the Open Quantum Materials Database"}, "values": {"electron_mass_mₑ": 0.62, "electron_masses_by_direction_mₑ": {"along a": 0.36, "along b": 0.94, "along c": 1.0}, "electron_density_of_states_mass_mₑ": 0.7, "effective_density_of_conduction_states_at_300_K_per_cm3": 1.5e+19, "conduction_bottom_at": "zone-boundary point k = (0, 1, 0)", "distance_to_the_next_conduction_band_eV": 0.4, "hole_mass_mₑ": 0.98, "hole_masses_by_direction_mₑ": {"along a": 0.84, "along c": 0.88, "along b": 1.4}, "hole_density_of_states_mass_mₑ": 1.1, "effective_density_of_valence_states_at_300_K_per_cm3": 2.9e+19, "valence_top_at": "Γ", "distance_to_the_next_valence_band_eV": 0.0}, "ground_state": {"method": "r²SCAN", "program": "our DFT code", "energy_above_hull_meV_per_atom": 0, "magnetic_order_without_4f_moments": "none"}, "run_times": {"this_property": ["Our DFT code, r²SCAN single point with band energies, 2 runs (12 atoms, 48 k-points): 31 s (bands at 50 k-points) and 33 s (bands at 48 k-points) on 4 vCPUs (Intel Xeon).", "Our DFT code, r²SCAN single point with band energies, 4 runs (12 atoms, 48 k-points): from 8 s to 36 s (both of those: bands at 320 k-points) on 16 vCPUs, summing to 67 s.", "BoltzTraP2, band interpolation and Boltzmann transport (12 atoms, 6 bands, 429 irreducible k-points): 15 s on 4 vCPUs (Intel Xeon).", "Together these used 23 vCPU-minutes."]}}